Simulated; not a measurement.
{"guest": "Si", "face": "θ-CuAl₂(001)", "about": "Si in place of Cu, from the face inwards. That bears on whether it gathers at the face of a growing film of CuAl2, or is buried in it. The face was cut from the crystal with a = 6.04, c = 4.87 Å, with Al outermost.", "method": "Plane-wave PAW DFT in VASP 6.6.1, with its usual datasets at 450 eV. rev-vdW-DF2 made the structures, from the proposals of the learned potential PET-MAD. RPBE, BEEF-vdW and r²SCAN+rVV10 are single points on those, with all lengths scaled to each one's own lattice. The face is an ideal one, in a small cell with no other defect, and energies are electronic unless they say otherwise. The slab is Al48Cu20, 11.9 Å thick with its lowest 24 atoms held, in a cell of 0.73 nm² by 25.7 Å. Its k-mesh is 3×3 for structures and 4×4 shifted for energies, which are extrapolated from a Gaussian smearing of 0.2 eV, and have a dipole correction. The slab's runs have no spin, and each state was tested for a magnet from one start in rev-vdW-DF2. Against rev-vdW-DF2's, lengths are +1.1% in RPBE, +0.4% in BEEF-vdW, -1.1% in r²SCAN+rVV10. The guest is counted from solid Si, and the atom that it replaces from solid Cu, which needn't be in equilibrium with this compound.", "search": "One Cu atom was replaced in each of 2 of its planes. At each site, PET-MAD relaxed 32 starts up to 1.5 Å off the site, and DFT the lowest one or two that stayed within 2.4 Å of it and left the other atoms on theirs. Any structure in which whole planes of the film had slid was set aside, even if lower, since these values are for the unfaulted film. The guest may be lower between the atoms, on top of the face, or where a neighbour has filled the site, none of which is sought here, and nor is any barrier.", "known_errors": ["Our check against measurements, mostly quoted ones, had only lone atoms in pure metals, with no halogen and only two on a lattice site. It added the interstitials' zero-point energies. For the deepest H's energy against the enthalpy of solution in the bulk, in 14 cases (H), rev-vdW-DF2 was off by a mean 0.11 eV (24% of their mean size), and by 21% in the changes between them, which met our mark. The first figure is 42% in RPBE, 52% in BEEF-vdW and 23% in r²SCAN+rVV10. For the face's state against the deepest, beside the enthalpy of segregation, in 15 cases (C, S, Si and H), rev-vdW-DF2 was off by a mean 0.29 eV (23% of their mean size), and by 56% in the changes between them, which missed our mark. The first figure is 25% in RPBE, 25% in BEEF-vdW and 30% in r²SCAN+rVV10. Those on a lattice site were off by 0.70 eV (50%) and 0.75 eV (79%), against measurements that we had marked beforehand as weak.", "In random samples, the differences between a case's states and tops moved by a mean 0.01 eV (1% of their mean size) and at most 0.10 eV, in 174 cases, with two more k-points each way in rev-vdW-DF2. Lone atoms' formation energies then moved by a mean 0.01 eV (1% of their mean size) and at most 0.14 eV, in 171 cases. The Bader charges' grid wasn't tested.", "Our DFT code, a second code with its own datasets, differed on the energies between states and tops by a mean 0.02 eV (1% of their mean size) and at most 0.14 eV, in 122 cases, and in r²SCAN+rVV10 by a mean 0.02 eV (1% of their mean size) and at most 0.15 eV, in 122 cases. It didn't repeat the formation energies.", "On lattice sites, a larger slab moved those differences in rev-vdW-DF2 by a mean 0.11 eV (13% of their mean size) and at most 0.53 eV, in 18 cases, and the formation energies by a mean 0.09 eV (5% of their mean size) and at most 0.59 eV, in 20 cases.", "Between the atoms, a larger slab moved those differences in rev-vdW-DF2 by a mean 0.08 eV (4% of their mean size) and at most 0.37 eV, in 9 cases, and the formation energies by a mean 0.05 eV (4% of their mean size) and at most 0.20 eV, in 9 cases.", "With three times the starts, on the same potential, 1 of 119 states and 1 of 15 tops were new or over 0.05 eV lower."], "sites": [{"site_under_the_outermost_atoms_Å": 1.0, "the_guest_lies": "in the site", "formation_energy_eV": {"rev-vdW-DF2": 0.7, "RPBE": 0.69, "BEEF-vdW": 0.69, "r²SCAN+rVV10": 0.83, "range": "0.14 eV, 19% of their mean size", "signs": "agree"}, "energy_over_that_at_3.5_Å_eV": {"rev-vdW-DF2": -0.28, "RPBE": -0.26, "BEEF-vdW": -0.25, "r²SCAN+rVV10": -0.28, "range": "0.03 eV, 11% of their mean size", "signs": "agree"}, "in_rev-vdW-DF2": {"move_off_the_site_Å": 0.22, "height_over_the_clean_face's_outermost_atoms_Å": -0.75, "nearest_neighbours_Å": {"Cu": [2.54], "Al": [2.57, 2.57, 2.57, 2.58, 2.8, 2.8, 2.81, 2.81]}, "bader_charge_e": -1.87, "largest_move_of_a_film_atom_Å": 0.17, "it_and_its_neighbours_Å": "Si 0.00 0.00 -0.75; Cu 0.00 0.00 -3.29; Al 0.90 -2.27 0.06; Al -0.91 2.27 0.06; Al -2.27 -0.90 0.06; Al 2.27 0.91 0.06; Al 0.82 2.19 -2.29; Al 2.19 -0.82 -2.29; Al -0.82 -2.20 -2.29; Al -2.20 0.82 -2.29"}}, {"site_under_the_outermost_atoms_Å": 3.5, "the_guest_lies": "in the site", "formation_energy_eV": {"rev-vdW-DF2": 0.98, "RPBE": 0.95, "BEEF-vdW": 0.94, "r²SCAN+rVV10": 1.11, "range": "0.17 eV, 17% of their mean size", "signs": "agree"}, "in_rev-vdW-DF2": {"move_off_the_site_Å": 0.01, "height_over_the_clean_face's_outermost_atoms_Å": -3.46, "nearest_neighbours_Å": {"Cu": [2.37, 2.45], "Al": [2.66, 2.66, 2.66, 2.66, 2.68, 2.68, 2.68, 2.68]}, "bader_charge_e": -1.78, "largest_move_of_a_film_atom_Å": 0.11, "it_and_its_neighbours_Å": "Si 0.00 0.00 -3.46; Cu 0.00 0.00 -5.82; Cu -0.01 0.00 -1.01; Al 0.82 -2.21 -2.23; Al 2.21 0.82 -2.23; Al -0.83 2.21 -2.23; Al -2.21 -0.82 -2.23; Al -2.20 0.84 -4.73; Al 2.20 -0.84 -4.73; Al -0.84 -2.20 -4.73; Al 0.84 2.20 -4.73"}}], "doubts": ["Some of these results are doubtful; see the notes after them."], "notes_on_the_results": {"doubts": ["The state at 3.5 Å may be a magnet, as its test with spin gave no usable energy."]}, "run_times": ["rev-vdW-DF2 single points on a crystal at several volumes in VASP, 3 runs (1 to 6 atoms): 395 to 532 s each on 16 vCPUs (AMD EPYC).", "RPBE single points on a crystal at several volumes in VASP, 3 runs (1 to 6 atoms): 23 to 125 s each on 16 vCPUs (AMD EPYC).", "BEEF-vdW single points on a crystal at several volumes in VASP, 3 runs (1 to 6 atoms): 333 to 625 s each on 16 vCPUs (AMD EPYC).", "r²SCAN+rVV10 single points on a crystal at several volumes in VASP, 3 runs (1 to 6 atoms): 81 to 693 s each on 16 vCPUs (AMD EPYC).", "a search with the learned potential PET-MAD, 3 runs (68 atoms): 65 to 96 s each on 16 vCPUs (AMD EPYC).", "rev-vdW-DF2 relaxation of a slab in VASP, with the learned potential PET-MAD choosing the steps, 6 runs (68 atoms): 748 to 1,133 s each on 16 vCPUs (AMD EPYC, Intel Xeon).", "rev-vdW-DF2 single point on a slab in VASP, with Bader's charges by critic2, 3 runs (68 atoms): 421 to 626 s each on 16 vCPUs (AMD EPYC).", "RPBE, BEEF-vdW and r²SCAN+rVV10 single points on a slab in VASP, 3 runs (68 atoms): 2,288 to 4,221 s each on 16 vCPUs (AMD EPYC).", "rev-vdW-DF2 test for spin in VASP, 3 runs (68 atoms): 1,363 to 2,061 s each on 16 vCPUs (AMD EPYC)."]}